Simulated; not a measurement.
{"formula": "Pb7O4(BO3)Br3", "space_group": "C2/c", "property": "relaxed structure and ground state", "method": {"name": "PBEsol", "program": "dft", "in_general": "The crystal is relaxed with density functional theory in a plane-wave PAW code, using PBEsol, a GGA functional, with spin. DFT starts from a learned potential's guess (PET-MAD or PET-OMat) where that lies near the starting structure, and from the starting structure too where the guess goes far. A few collinear magnetic orders are tried wherever a moment survives, and the relaxation keeps the starting symmetry unless such an order lowers it. All this is at 0 K, for perfectly ordered crystals, without zero-point energy, spin–orbit coupling, a Hubbard U or long-range dispersion forces.", "caveats": ["Spin–orbit coupling, which is left out, may narrow this gap. In our tests on 186 insulators with lead, pooled over methods from PBE and r²SCAN to hybrids and G₀W₀, it took 0.3 eV off the gap in the median, and up to 1.4."]}, "values": {"volume_Å3_per_atom": 21.07, "density_g_per_cm3": 7.94, "formation_energy_eV_per_atom": -1.309, "band_gap_eV": 1.71, "least_direct_gap_eV": 1.75, "magnetic_order": "none"}, "structure": {"cell": {"a": 16.129, "b": 8.91, "c": 21.271, "beta": 97.09}, "sites": [["Pb", "8f", 0.0331, 0.1531, 0.9475], ["Pb", "8f", 0.0373, 0.2406, 0.115], ["Pb", "8f", 0.113, 0.4609, 0.5141], ["Pb", "8f", 0.1139, 0.3659, 0.6822], ["Pb", "8f", 0.1409, 0.2328, 0.2831], ["Pb", "8f", 0.1907, 0.0645, 0.5764], ["Pb", "8f", 0.2294, 0.1659, 0.8559], ["B", "8f", 0.2176, 0.0011, 0.7141], ["O", "8f", 0.0153, 0.3474, 0.0189], ["O", "8f", 0.0643, 0.0457, 0.0501], ["O", "8f", 0.1019, 0.2604, 0.5873], ["O", "8f", 0.1418, 0.4244, 0.1228], ["O", "8f", 0.1901, 0.1128, 0.1724], ["O", "8f", 0.2307, 0.0318, 0.2784], ["O", "8f", 0.2303, 0.144, 0.6925], ["Br", "4c", 0.25, 0.25, 0], ["Br", "4e", 0, 0.9689, 0.25], ["Br", "8f", 0.077, 0.4608, 0.8477], ["Br", "8f", 0.1691, 0.1417, 0.4171]], "relaxed_in": "PBEsol", "starting_structure": "a measured one from the Crystallography Open Database", "before_relaxation": {"space_group": "C2/c", "cell": {"a": 16.197, "b": 8.928, "c": 21.278, "beta": 97.88}, "sites": [["Pb", "8f", 0.0327, 0.1523, 0.9465], ["Pb", "8f", 0.0384, 0.2387, 0.1143], ["Pb", "8f", 0.1122, 0.4602, 0.5144], ["Pb", "8f", 0.1144, 0.3654, 0.6833], ["Pb", "8f", 0.1393, 0.2347, 0.2827], ["Pb", "8f", 0.1901, 0.0647, 0.5756], ["Pb", "8f", 0.2295, 0.1655, 0.8533], ["B", "8f", 0.2165, 0.0036, 0.716], ["O", "8f", 0.0158, 0.3455, 0.0181], ["O", "8f", 0.066, 0.0442, 0.0491], ["O", "8f", 0.1024, 0.2611, 0.5892], ["O", "8f", 0.1428, 0.4212, 0.1253], ["O", "8f", 0.1899, 0.1037, 0.1706], ["O", "8f", 0.2286, 0.0388, 0.279], ["O", "8f", 0.2336, 0.1463, 0.6986], ["Br", "4c", 0.25, 0.25, 0], ["Br", "4e", 0, 0.9516, 0.25], ["Br", "8f", 0.0765, 0.4611, 0.8505], ["Br", "8f", 0.1693, 0.1418, 0.417]]}}, "measured": ["Measured at an unlisted temperature: a = 16.197 Å, b = 8.928 Å, c = 21.278 Å and β = 97.88° (Dong et al., Inorganic Chemistry, 2013; COD 4336254). The relaxed volume is 0.5% smaller. In the measured cell, the relaxed fractional coordinates put every atom within 0.16 Å of its measured place."], "notes_on_the_results": {"notes": ["Relaxed Pb₇O₄(BO₃)Br₃: space group C2/c, 72 atoms in the primitive cell, 21.07 Å³ per atom, 7.94 g/cm³", "Neighbours: Pb1 has 4 O at 2.34 to 2.41 Å, 3 Br (1 at 3.53, 1 at 3.59 and 1 at 3.64 Å) and 6 Pb at 3.64 to 3.88 Å [1 more Br at 4.31 Å]. Pb2 has 4 O (3 at 2.24 to 2.34 and 1 at 2.85 Å), 3 Br (1 at 3.39, 1 at 3.43 and 1 at 3.86 Å) and 9 Pb at 3.64 to 3.95 Å [1 more Br at 4.45 Å]. Pb3 has 4 O (2 at 2.33, 1 at 2.39 and 1 at 2.52 Å) and 4 Br at 3.43 to 3.75 Å. Pb4 has 4 O (2 at 2.21 to 2.33 and 2 at 2.70 to 2.72 Å, the nearest two 81° apart), 3 Br (1 at 3.18, 1 at 3.74 and 1 at 3.87 Å) and 6 Pb at 3.67 to 4.03 Å [1 more Br at 4.31 Å]. Pb5 has 3 O (1 at 2.31, 1 at 2.35 and 1 at 2.79 Å, the nearest two 80° apart) and 3 Br (1 at 2.94, 1 at 3.28 and 1 at 3.29 Å). Pb6 has 4 O (2 at 2.27 to 2.29 and 2 at 2.57 to 2.58 Å, the nearest two 79° apart) and 3 Br (2 at 3.43 and 1 at 3.45 Å) [1 more Br at 4.00 Å]. Pb7 has 3 O (1 at 2.22, 1 at 2.42 and 1 at 2.48 Å) and 3 Br (1 at 3.13, 1 at 3.23 and 1 at 3.59 Å) [1 more O at 3.48 Å]. B has 3 O (2 at 1.38 and 1 at 1.39 Å). O1, O2 and O3 have 4 Pb at 2.21 to 2.41 Å. O4 has 4 Pb at 2.22 to 2.52 Å. O5 has 1 B at 1.38 Å and 4 Pb at 2.48 to 2.85 Å. O6 and O7 have 1 B at 1.38 to 1.39 Å and 3 Pb at 2.31 to 2.72 Å. Br1 has 8 Pb (2 at 3.13, 4 at 3.43 and 2 at 3.64 Å). Br2 has 6 Pb (2 at 3.29, 2 at 3.86 and 2 at 3.87 Å, the nearest two 89° apart). Br3 has 7 Pb at 3.18 to 3.74 Å. Br4 has 6 Pb at 2.94 to 3.53 Å. The shortest Pb–B distance is 2.91 Å.", "Formation energy: −1.309 eV per atom, from fcc Pb (space group Fm-3m), α-rhombohedral B (space group R-3m), O₂ molecules and solid Br₂ (space group Cmce).", "Magnetism: no moments survive from a start with parallel spins.", "Band gap (PBEsol): 1.71 eV, indirect, from a point near k = (0.13, 0.4, 0) to Γ. At their nearest, the two edges' k-points lie 0.29 Å⁻¹ apart. The least direct gap is 1.75 eV, at Γ. Spin–orbit coupling, which is left out, may narrow this gap. In our tests on 186 insulators with lead, pooled over methods from PBE and r²SCAN to hybrids and G₀W₀, it took 0.3 eV off the gap in the median, and up to 1.4. Here k is in the reciprocal axes of the conventional cell."]}, "run_times": {"this_calculation": ["The learned potential PET-MAD, first guess at the structure, which DFT may not use (72 atoms): 17 s on 4 vCPUs (AMD EPYC).", "PBEsol single point (72 atoms, 9 k-points, spin-polarised): 23 s on 16 vCPUs (AMD EPYC).", "PBEsol relaxation, 2 runs (72 atoms): 37 s (30 k-points, 2 steps) and 67 s (9 k-points, 10 steps) on 16 vCPUs (AMD EPYC).", "PBEsol single point with band energies, 2 runs (72 atoms, 9 k-points): 23 s (bands at 13 k-points) and 52 s (bands at 32 k-points) on 16 vCPUs (AMD EPYC).", "Together these used 55 vCPU-minutes."]}}